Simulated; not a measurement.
{"formula": "Rb3CuTe2", "space_group": "R-3c", "property": "Bader charges", "method": {"name": "r²SCAN+rVV10, with Bader's analysis of the density", "program": "our DFT code", "known_error": "In our tests on over 100 crystals, our DFT code's and VASP's mean charges of an element differed by 0.01 e in the median, and by about 0.3 e at most, in perchlorates, where our DFT code's match a calculation with all the electrons."}, "notes": ["A Bader charge is not an oxidation state: in a salt it's usually smaller, and in an alloy it also counts how the atoms share the space.", "Our own script averages the atoms' charges, and gives any maximum of the density on a bond between two like atoms of a non-metal or metalloid to those atoms.", "The values leave out spin–orbit coupling.", "The remaining notes are on the crystal's structure and ground state.", "r²SCAN+rVV10 puts Cu's and Ag's filled d levels too high, so such a compound's gap is typically 0.6 to 1.1 eV too narrow, and can close.", "With spin–orbit coupling a gap in r²SCAN+rVV10 is usually too narrow, so it needn't be nearer the real one than the gap without."], "values": {"mean_charges_e": {"Rb": 0.78, "Cu": -0.05, "Te": -1.14}, "mean_basin_volumes_Å3": {"Rb": 33.3, "Cu": 31.2, "Te": 61.8}}, "structure": {"cell": {"a": 9.825, "c": 19.103}, "sites": [["Rb", "18e", 0.288, 0, 0.25], ["Cu", "6b", 0, 0, 0], ["Te", "12c", 0, 0, 0.1267]], "relaxed_in": "r²SCAN+rVV10", "starting_structure": "a calculated one from the Alexandria database"}, "ground_state": {"method": "r²SCAN+rVV10", "program": "our DFT code", "energy_above_hull_meV_per_atom": 57, "magnetic_order": "none"}, "notes_on_the_results": {"notes": ["The basins leave out 4% of the cell, where the density is under 0.001 electrons per bohr³."]}, "run_times": {"this_property": ["Our DFT code, r²SCAN+rVV10 single point with Bader charges (12 atoms, 80 k-points): 42 s on 4 vCPUs (Intel Xeon)."]}}